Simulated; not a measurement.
{"property": "hyperfine couplings of a paramagnetic defect, as ESR and ENDOR would see them", "host": "monoclinic HfO₂", "formula": "HfO2", "defect": "vanadium (V, which isn't a vacancy) on a site of Hf", "symbol": "V_Hf", "charge": -2, "spin_S": "3/2", "method": "Every coupling is calculated by DFT, and not measured, in the plane-wave PAW program VASP 6.6.1 (a patched build), with the tensors as in Szász, Hornos, Marsman and Gali (Phys. Rev. B 88, 075202). Each is under its method's name: the screened hybrid HSE06; DD-PBE0, an unscreened hybrid with a share of 1/ε∞ = 0.22 of exact exchange (with ε∞ from r²SCAN in our DFT code); the meta-GGA r²SCAN; or the GGA PBEsol. With less exact exchange a trapped carrier tends to spread further. The cell has 144 sites, on r²SCAN's lattice from our DFT code, with the Γ point alone, a cutoff of 400 eV and the PAW files Hf_sv, O and V_pv. The starting structure and the spin came from an earlier search over sites, shapes and spins, in r²SCAN and HSE06 in our DFT code. HSE06 relaxed it at that spin, aiming at forces under 0.05 eV/Å. Each method was then made self-consistent at that one structure and spin, from HSE06's orbitals. The contact term includes VASP's perturbative term for the core's polarisation at O and V, which VASP finds with a GGA's potential in every method. It leaves out the frozen core's polarisation at Hf. No quadrupole coupling is given for Hf, as the field gradient there depends too much on the PAW file or on spin–orbit coupling. No zero-field splitting is given, since this method can't give one for spins on heavier atoms or on separate anions. The calculation is scalar-relativistic, with no spin–orbit coupling, and so has no g shift and no orbital term. It has no vibrations either. Nuclear spins, moments and abundances are from EasySpin's table, after Stone (IAEA INDC(NDS)-0658 and 0650). For V the quadrupole moment is from Stone's later table (INDC(NDS)-0833).", "lab_check": "For transition-metal guests' own nuclei, the method missed its check against 28 measured couplings: HSE06's median error in a coupling's size was 39%, with 8 within 30%. DD-PBE0's was 39%, r²SCAN's 51% and PBEsol's 48%. Even the 16 d³ and d⁵ ions of V to Fe, which have little orbital moment, were all too small in size in HSE06, by 30 to 57%. The 5 d⁷ and d⁸ ions of Co, Ni and Cu, whose orbital term is left out, were all too large, by 15 to 216%. For nuclei other than transition-metal guests' own, the method passed its check against 73 measured couplings of 45 centres: HSE06's median error in a coupling's size was 7%, with 65 within 30%. DD-PBE0's was 7%, r²SCAN's 10% and PBEsol's 19%. HSE06's median error in 16 measured quadrupole couplings' sizes was 8%, and 58 of 71 centres had the point group of their source's model. Signs weren't checked, and many of the measured values were read from abstracts or from others' tables. Another 8 measured centres have no finished calculation.", "known_error": "In tests in HSE06 on a few centres, the largest coupling of the atom with the most spin changed by up to 7% in a cell twice as large (5 centres, in SiC, AlN, Si₃N₄ and HfO₂), by up to 3% with a higher cutoff and finer grids (9 centres), and by under 1% when relaxed further (10). In the first two of those tests, weaker couplings changed by up to 11% and 6%. All of those were at the Γ point. For five more centres in smaller cells of InGaZnO₄, In₂O₃ and ZnO, three of them at a mean-value point, the higher cutoff and finer grids changed none by over 4%. In narrower gaps the spin reaches further, and the errors are larger: for Se⁺ in Si, in PBEsol, 512 sites on a mesh changed the nearest Si's coupling by about 20%, and a weaker one by over a factor of two. Each PAW file was tested on a few small radicals or free ions, against all-electron X2C in PySCF in the same functional, with the coupling's operator by our own code. Each isotope below has VASP's error in a for the worst test with s-like spin, and for the worst with pure p or d spin, whose a comes from polarisation alone, where there was such a test. Those errors are percentages of the all-electron HSE06 value, and a positive one lies on the side away from zero. With p or d spin, much of r²SCAN's and PBEsol's difference from HSE06 in a is this error in the core's treatment, so b and the atoms' spins compare the functionals more fairly. The field gradients weren't tested in that way. Quadrupole couplings of B, Zn, Ga, Ge and In may be somewhat off. Searching 47 defects again, with three times the random moves, found a state that was over 0.1 eV lower at 5 of their 154 stable charges (3%), all in oxides.", "definitions": "Couplings are for H = S·A·I, with the state's whole spin S, and include the sign of the isotope's magnetic moment. The isotropic part a is the contact term. The axial part b is half of the dipolar principal value of largest size, so an axial tensor has a + 2b along its axis and a − b across it. At g = 2, 28.0 MHz splits a line by 1 mT. Vzz is the electric field gradient's principal value of largest size, and η is |Vxx − Vyy|/|Vzz|. In the methods other than HSE06, b and Vzz are from the principal values whose axes lie nearest to HSE06's. An atom's spin is the net spin, in electrons, of all the space that is nearer to it than to any other atom, so a vacancy's is shared among its neighbours. The parts by angular momentum are those within its PAW sphere, which misses much of a diffuse orbital and can take in some of a neighbour's. Places are in Å from the defect's middle. They and the axes are in the Cartesian frame of the primitive cell below. A small v is a vacancy.", "notes": ["Spin lies in the d shell of V. Except in high-spin d⁵ and octahedral d³, the missing orbital term can change its couplings by up to a factor of three, or even their sign."], "structure_in_HSE06": {"in_words": "One V lies on a 7-fold site of Hf, with 6 O at 2.04 to 2.29 Å.", "atoms_as_element_x_y_z_spin": ["V 0.00 0.00 0.00 2.70", "O 1.76 -1.03 0.13 0.04", "O 0.72 0.77 1.81 0.03", "O 1.09 1.61 -0.91 0.03", "O -1.19 -1.53 1.05 0.03", "O -1.71 1.24 0.86 0.03", "O -0.75 -1.40 -1.65 0.03", "O -1.33 1.25 -1.95 0.03"]}, "spin_on_all_atoms_by_element": {"HSE06": {"Hf": 0.05, "O": 0.25, "V": 2.7}, "DD-PBE0": {"Hf": 0.06, "O": 0.26, "V": 2.69}, "r²SCAN": {"Hf": 0.09, "O": 0.27, "V": 2.64}, "PBEsol": {"Hf": 0.15, "O": 0.32, "V": 2.53}}, "isotopes": {"⁵¹V": {"I": "7/2", "γ/2π_MHz/T": 11.213, "Q_barn": -0.052, "natural_abundance_percent": 99.75, "tests_on_radicals": {"with pure d spin": {"all_electron_a_in_HSE06_MHz": -278, "VASP's_error_percent": {"HSE06": 1, "PBEsol": 5}}}}, "¹⁷O": {"I": "5/2", "γ/2π_MHz/T": -5.774, "Q_barn": -0.0256, "natural_abundance_percent": 0.038, "tests_on_radicals": {"with s-like spin": {"all_electron_a_in_HSE06_MHz": -275, "VASP's_error_percent": {"HSE06": 3, "r²SCAN": 15, "PBEsol": 6}}, "with pure p spin": {"all_electron_a_in_HSE06_MHz": -58.8, "VASP's_error_percent": {"HSE06": 5, "r²SCAN": 69, "PBEsol": 19}}, "VASP's_error_in_b_in_HSE06_percent": 2}}, "¹⁷⁷Hf": {"I": "7/2", "γ/2π_MHz/T": 1.728, "Q_barn": 3.37, "natural_abundance_percent": 18.6, "tests_on_radicals": {"with pure d spin": "none", "with s-like spin": {"all_electron_a_in_HSE06_MHz": 511, "VASP's_error_percent": {"HSE06": 10, "r²SCAN": 10, "PBEsol": 12}}, "VASP's_error_in_b_in_HSE06_percent": -7}}}, "about_the_shells": "No symmetry was imposed on the runs. The approximate point group has those of the crystal's operations that keep the nearby atoms within 0.07 Å (0.2 Å in a flexible network, if its bonds match), and the main spins and their couplings within 15%, in HSE06 or on a mesh if one was run. Spins and tensors are averaged over it, since the supercell and its k-point often have less symmetry than the defect. Where they split like nuclei by more than that, the group found is too low. A shell is the nuclei of one element that lie about as far from the defect's middle and whose principal values match within about 5% of the largest, by symmetry or by chance. Its values are their mean, and its place, neighbours and axis are those of one of them. Only the defect's own atoms, those with the most spin and the most strongly coupled are given, and none that lies nearly as close to the defect's image in the next cell. The values are for one frozen structure, whose spin can be gathered on fewer atoms than ESR finds. A real centre that hops or tunnels between like distortions shows their average, and one on another of the host's sites may differ.", "approximate_point_group": "C1", "shells": [{"nucleus": "⁵¹V", "count": 1, "role": "the defect's own and the one with the most spin in HSE06", "place_Å": "0.00 0.00 0.00", "neighbours": "6 O at 2.04 to 2.29 Å", "spin_on_each_atom": {"HSE06": 2.697, "DD-PBE0": 2.686, "r²SCAN": 2.635, "PBEsol": 2.532}, "spin_in_its_sphere_in_HSE06": {"s": 0.013, "p": 0.014, "d": 2.609}, "isotropic_a_MHz": {"HSE06": -146, "DD-PBE0": -145, "PBEsol": -120}, "core's_part_of_a_in_HSE06_MHz": -227, "axial_b_MHz": {"HSE06": 5.27, "DD-PBE0": 5.32, "r²SCAN": 4.37, "PBEsol": 5.48}, "principal_values_in_HSE06_MHz": [-155, -148, -136], "axis_of_b_in_HSE06": "0.33 -0.49 0.81", "quadrupole_coupling_eQVzz/h_MHz": {"HSE06": 0.98, "DD-PBE0": 0.99, "r²SCAN": 0.82, "PBEsol": 0.94}, "η_in_HSE06": 0.53}, {"nucleus": "¹⁷O", "count": 1, "place_Å": "-1.33 1.25 -1.95", "from_the_nearest_atom_with_the_most_spin_Å": 2.67, "neighbours": "3 Hf at 2.07 to 2.12 Å", "spin_on_each_atom": {"HSE06": 0.029, "DD-PBE0": 0.03, "r²SCAN": 0.031, "PBEsol": 0.035}, "spin_in_its_sphere_in_HSE06": {"s": 0.002, "p": 0.012}, "isotropic_a_MHz": {"HSE06": -7.2, "DD-PBE0": -7.31, "r²SCAN": -8.14, "PBEsol": -7.67}, "core's_part_of_a_in_HSE06_MHz": 0.6, "axial_b_MHz": {"HSE06": -1.09, "DD-PBE0": -1.1, "r²SCAN": -1.14, "PBEsol": -1.03}, "principal_values_in_HSE06_MHz": [-9.38, -6.19, -6.02], "axis_of_b_in_HSE06": "0.53 -0.50 0.69", "quadrupole_coupling_eQVzz/h_MHz": {"HSE06": 2.05, "DD-PBE0": 2.0, "r²SCAN": 1.88, "PBEsol": 1.65}, "η_in_HSE06": 0.36}, {"nucleus": "¹⁷O", "count": 1, "place_Å": "1.76 -1.03 0.13", "from_the_nearest_atom_with_the_most_spin_Å": 2.04, "neighbours": "2 Hf at 1.96 to 2.06 Å and 1 V at 2.04 Å", "spin_on_each_atom": {"HSE06": 0.04, "DD-PBE0": 0.041, "r²SCAN": 0.041, "PBEsol": 0.043}, "spin_in_its_sphere_in_HSE06": {"s": -0.001, "p": -0.003}, "isotropic_a_MHz": {"HSE06": 3.18, "DD-PBE0": 3.09, "r²SCAN": 1.45, "PBEsol": 3.76}, "core's_part_of_a_in_HSE06_MHz": -0.02, "axial_b_MHz": {"HSE06": -0.65, "DD-PBE0": -0.67, "r²SCAN": -0.73, "PBEsol": -0.9}, "principal_values_in_HSE06_MHz": [4.21, 3.46, 1.87], "axis_of_b_in_HSE06": "-0.29 0.73 0.62", "quadrupole_coupling_eQVzz/h_MHz": {"HSE06": 0.38, "DD-PBE0": 0.37, "r²SCAN": 0.36, "PBEsol": 0.42}, "η_in_HSE06": 0.84}, {"nucleus": "¹⁷⁷Hf", "count": 1, "place_Å": "2.38 -0.35 1.97", "from_the_nearest_atom_with_the_most_spin_Å": 3.11, "neighbours": "7 O at 2.01 to 2.27 Å", "spin_on_each_atom": {"HSE06": 0.004, "DD-PBE0": 0.005, "r²SCAN": 0.008, "PBEsol": 0.016}, "spin_in_its_sphere_in_HSE06": {"d": 0.003}, "isotropic_a_MHz": {"HSE06": 3.52, "DD-PBE0": 3.64, "r²SCAN": 3.38, "PBEsol": 5.13}, "axial_b_MHz": {"HSE06": 0.09, "DD-PBE0": 0.09, "r²SCAN": 0.11, "PBEsol": 0.15}, "principal_values_in_HSE06_MHz": [3.71, 3.49, 3.37], "axis_of_b_in_HSE06": "0.98 0.08 0.20"}, {"nucleus": "¹⁷O", "count": 1, "place_Å": "1.09 1.61 -0.91", "from_the_nearest_atom_with_the_most_spin_Å": 2.15, "neighbours": "2 Hf at 1.98 to 2.06 Å and 1 V at 2.15 Å", "spin_on_each_atom": {"HSE06": 0.032, "DD-PBE0": 0.033, "r²SCAN": 0.033, "PBEsol": 0.034}, "spin_in_its_sphere_in_HSE06": {"s": -0.001, "p": -0.003}, "isotropic_a_MHz": {"HSE06": 2.93, "DD-PBE0": 2.83, "r²SCAN": 1.12, "PBEsol": 3.25}, "core's_part_of_a_in_HSE06_MHz": -0.03, "axial_b_MHz": {"HSE06": -0.23, "DD-PBE0": -0.24, "r²SCAN": -0.22, "PBEsol": -0.33}, "principal_values_in_HSE06_MHz": [3.31, 3.02, 2.46], "axis_of_b_in_HSE06": "-0.40 0.46 0.79", "quadrupole_coupling_eQVzz/h_MHz": {"HSE06": -0.79, "DD-PBE0": -0.8, "r²SCAN": -0.79, "PBEsol": -1.1}, "η_in_HSE06": 0.85}, {"nucleus": "¹⁷O", "count": 1, "place_Å": "0.72 0.77 1.81", "from_the_nearest_atom_with_the_most_spin_Å": 2.09, "neighbours": "2 Hf at 1.99 to 2.01 Å and 1 V at 2.09 Å", "spin_on_each_atom": {"HSE06": 0.033, "DD-PBE0": 0.033, "r²SCAN": 0.034, "PBEsol": 0.036}, "spin_in_its_sphere_in_HSE06": {"s": -0.001}, "isotropic_a_MHz": {"HSE06": 1.65, "DD-PBE0": 1.57, "r²SCAN": 0.1, "PBEsol": 1.87}, "core's_part_of_a_in_HSE06_MHz": 0.12, "axial_b_MHz": {"HSE06": 0.53, "DD-PBE0": 0.54, "r²SCAN": 0.47, "PBEsol": 0.82}, "principal_values_in_HSE06_MHz": [2.72, 1.45, 0.79], "axis_of_b_in_HSE06": "0.39 0.10 0.92", "quadrupole_coupling_eQVzz/h_MHz": {"HSE06": -0.65, "DD-PBE0": -0.6, "r²SCAN": -0.48, "PBEsol": -0.63}, "η_in_HSE06": 0.33}, {"nucleus": "¹⁷O", "count": 1, "place_Å": "-1.71 1.24 0.86", "from_the_nearest_atom_with_the_most_spin_Å": 2.28, "neighbours": "3 Hf at 2.09 to 2.21 Å and 1 V at 2.28 Å", "spin_on_each_atom": {"HSE06": 0.031, "DD-PBE0": 0.032, "r²SCAN": 0.033, "PBEsol": 0.037}, "spin_in_its_sphere_in_HSE06": {"p": 0.004}, "isotropic_a_MHz": {"HSE06": -1.77, "DD-PBE0": -1.82, "r²SCAN": -3.2, "PBEsol": -1.73}, "core's_part_of_a_in_HSE06_MHz": 0.26, "axial_b_MHz": {"HSE06": 0.58, "DD-PBE0": 0.59, "r²SCAN": 0.6, "PBEsol": 0.7}, "principal_values_in_HSE06_MHz": [-2.51, -2.19, -0.61], "axis_of_b_in_HSE06": "-0.13 0.32 0.94", "quadrupole_coupling_eQVzz/h_MHz": {"HSE06": 0.43, "DD-PBE0": 0.41, "r²SCAN": 0.41, "PBEsol": 0.41}, "η_in_HSE06": 0.42}, {"nucleus": "¹⁷O", "count": 1, "place_Å": "-1.19 -1.53 1.05", "from_the_nearest_atom_with_the_most_spin_Å": 2.2, "neighbours": "3 Hf at 2.09 to 2.19 Å and 1 V at 2.20 Å", "spin_on_each_atom": {"HSE06": 0.031, "DD-PBE0": 0.032, "r²SCAN": 0.033, "PBEsol": 0.035}, "spin_in_its_sphere_in_HSE06": {"s": -0.001, "p": 0.001}, "isotropic_a_MHz": {"HSE06": 1.65, "DD-PBE0": 1.59, "r²SCAN": 0.07, "PBEsol": 2.03}, "core's_part_of_a_in_HSE06_MHz": 0.17, "axial_b_MHz": {"HSE06": 0.3, "DD-PBE0": 0.31, "r²SCAN": 0.3, "PBEsol": 0.49}, "principal_values_in_HSE06_MHz": [2.25, 1.56, 1.14], "axis_of_b_in_HSE06": "0.90 0.25 -0.36", "quadrupole_coupling_eQVzz/h_MHz": {"HSE06": -0.71, "DD-PBE0": -0.74, "r²SCAN": -0.84, "PBEsol": -1.01}, "η_in_HSE06": 0.44}], "agreement_between_methods": {"about": "Each is against HSE06. The overlap is 1 − Σ|s − s′|/Σ(|s| + |s′|) over all atoms, and is 1 where their spins are the same. The counts and the mean are over the shells above that have a principal value of 5 MHz or more in HSE06, and the mean is of the changes' sizes, in the principal value whose axis lies nearest to that of HSE06's largest. DD-PBE0 has nearly HSE06's share of exact exchange in this host, so their agreement is little test.", "DD-PBE0": {"overlap_of_the_atoms'_spins": 1.0, "shells_with_the_same_sign_of_a": "2 of 2", "same_strongest_shell": true, "mean_change_in_the_largest_principal_value_percent": 1}, "r²SCAN": {"overlap_of_the_atoms'_spins": 0.98, "shells_with_the_same_sign_of_a": "2 of 2", "same_strongest_shell": true, "mean_change_in_the_largest_principal_value_percent": 15}, "PBEsol": {"overlap_of_the_atoms'_spins": 0.94, "shells_with_the_same_sign_of_a": "2 of 2", "same_strongest_shell": true, "mean_change_in_the_largest_principal_value_percent": 10}}, "host_crystal": {"space_group": "P2_1/c", "primitive_cell_Å": ["5.1136 0.0000 -0.0068", "0.0000 5.1816 0.0000", "-0.8647 0.0000 5.2237"], "supercell_matrix": [[-1, 2, -1], [1, 2, 1], [2, -1, -1]], "nearest_image_Å": 12.4}, "run_times": ["a rough start in PBEsol or PBEsol+U, an HSE06 relaxation, and the couplings in HSE06 and then in the three other methods, in VASP (144 atoms): 8,317 s on 16 vCPUs (AMD EPYC)."]}